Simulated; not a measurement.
{"subject": "Segregation of Mg to the coincidence interface of Mo(110) with Ti(0001)", "series": ["Guests at the coincidence interface of Mo(110) with Ti(0001), in which the guest changes", "Mg at the interfaces of Mo (bcc), in which the other material or the faces that meet changes"], "method": "Plane-wave PAW r²SCAN, at a cutoff of 450 eV, with no spin–orbit coupling, zero-point energy or entropy. The periodic cell has 146 sites and one guest for every 1.05 nm² of the interface, 7.7 Å from its images. Its size is fixed, and its second interface, whose atoms are held, is 13.4 Å away across the Mo. The learned potential PET-MAD proposed forms at the interface from 45 starts. r²SCAN relaxed 8 of those forms, mostly the likeliest to be lowest. The perfect crystal, in a cell of 128 sites, was searched likewise. The starts had the guest both on sites and in holes, and an atom that it replaces goes to the perfect crystal. A guest beside a vacancy wasn't tried, and a large one may lie lower there. Nor was it tried on the sites of the Ti or inside that, where it may lie lower. Relaxations ran to 0.015 eV/Å, looser than the program's default, on 3 k-points with a Gaussian smearing of 0.25 eV. Each energy is a single point on 24 k-points, at a smearing of 0.15 eV, with a search for lower electronic states, extrapolated to no smearing. In those the program solves a few k-points and interpolates to the rest, which isn't its default, and the search's trials take a coarser mesh. The other cells' meshes are about as dense. The other methods are such single points on r²SCAN's lowest structures, scaled to their own volume of Mo: PBEsol (330 eV, lengths × 0.9932) and RPBE (330 eV, lengths × 1.008). Neighbours are an element's atoms up to 1.25 times as far as its nearest. A Bader charge is left out where the program warned that the basins are ill-defined. A segregation energy is a form's energy less that of the guest's lowest form in the perfect crystal, so a negative one means that the interface binds it. Whether the guest would dissolve or precipitate isn't tested.", "known_errors": "In our tests on 6 cases at interfaces, twice the area moved the lowest segregation energy by 0.04 eV on average (8% of the mean size, and at most 0.11 eV), and the change in the work of separation by 0.07 eV on average (8% of the mean size, and at most 0.18 eV). Harder searches on other potentials found a form over 0.05 eV lower, in the bulk or at the interface, in none of 20 random cases, and on the faces in 4 of 20. None of those tests had a compound wire or SiO2. ", "lab_check": "Too few measurements could be compared to pass or fail our segregation energies at interfaces. Against the only one, a loosely measured enthalpy at Al's interface with Al₂O₃, r²SCAN bound the guest too weakly, by 57% of the measured size.", "clean_interface": {"method": "r²SCAN", "surface_cells_of_wire_and_partner": [15, 14], "angle_between_their_shortest_lattice_vectors_deg": 0.4, "wire_strain_percent": 0, "partner_principal_strains_percent": [1.4, -0.6], "wire_thickness_A": 13.4, "partner_thickness_A": 9.2, "wire_atoms_in_a_full_layer": 15, "wire_atoms_added_at_the_interface": 0, "wires_outer_layers": [{"atoms": 15, "spacing_from_the_partners_first_layer_A": 2.27}], "pairs_across_the_interface": {"Mo-Ti": {"shortest_A": 2.65, "within_3.77_A": {"pairs_per_nm2": 53.2, "mean_A": 3.0}}}, "work_of_separation_J_m2": 4.78, "work_of_parting_one_layer_within_the_wire_J_m2": 5.77, "partner": "Every layer of it has distorted, by 0.18 to 0.34 Å.", "found_by": "learned potentials' searches over translations and the number of the wire's atoms, with the lowest forms relaxed in r²SCAN. The orientation and termination were chosen, and the interface was kept sharp."}, "doubts": ["Some of these results are doubtful; see the notes after them."], "in_the_perfect_crystal": [{"form": "in place of Mo", "r²SCAN": {"site_without_the_guest": {"neighbours": "14 Mo at a mean 2.91 Å", "Voronoi_volume_A3": 15.6}, "guest_to_neighbours_A": {"Mo": [2.78, 2.78, 2.78, 2.78, 2.78, 2.78, 2.78, 2.78, 3.12, 3.12, 3.12, 3.12, 3.12, 3.12]}, "guest_Voronoi_volume_A3": 16.1, "largest_move_of_the_host_A": 0.05, "guest_Bader_charge_e": 1.56}}], "at_the_interface": [{"form": "on a site of Mo, whose atom it has pushed into a hole, 1.1 Å from the plane", "such_places_per_nm2": 0.95, "note": "The guest or the wire has displaced an atom of the other material, so the interface is no longer sharp.", "r²SCAN": {"site_without_the_guest": {"neighbours": "4 Ti at a mean 3.00 Å and 10 Mo at a mean 2.89 Å", "Voronoi_volume_A3": 15.7}, "guest_to_neighbours_A": {"Mo": [2.77, 2.78, 2.78, 2.78, 2.79, 2.79, 3.09, 3.1, 3.1, 3.11, 3.14], "Ti": [2.81, 2.84, 3.13]}, "guest_Voronoi_volume_A3": 16.3, "largest_move_of_the_host_but_for_the_pushed_atom_A": 2.34, "segregation_energy_eV": -0.5}}, {"form": "in place of Mo, 1.1 Å from the plane", "such_places_per_nm2": 0.95, "r²SCAN": {"site_without_the_guest": {"neighbours": "10 Mo at a mean 2.90 Å and 3 Ti at a mean 2.92 Å", "Voronoi_volume_A3": 16.2}, "guest_to_neighbours_A": {"Mo": [2.78, 2.79, 2.79, 2.8, 2.81, 2.82, 3.13, 3.14, 3.15, 3.18], "Ti": [2.84, 2.89, 3.16]}, "guest_Voronoi_volume_A3": 17.1, "largest_move_of_the_host_A": 0.15, "segregation_energy_eV": 0.05}}, {"form": "in place of Mo, 1.1 Å from the plane (the roomiest site)", "such_places_per_nm2": 0.95, "r²SCAN": {"site_without_the_guest": {"neighbours": "10 Mo at a mean 2.91 Å and 4 Ti at a mean 3.09 Å", "Voronoi_volume_A3": 16.4}, "guest_to_neighbours_A": {"Mo": [2.78, 2.78, 2.79, 2.8, 2.8, 2.81, 3.13, 3.13, 3.16, 3.19], "Ti": [2.83, 2.85, 3.34, 3.39]}, "guest_Voronoi_volume_A3": 17.1, "largest_move_of_the_host_A": 0.13, "segregation_energy_eV": 0.05}}, {"form": "in place of Mo, 1.2 Å from the plane", "such_places_per_nm2": 0.95, "r²SCAN": {"site_without_the_guest": {"neighbours": "10 Mo at a mean 2.89 Å and 3 Ti at a mean 2.89 Å", "Voronoi_volume_A3": 15.9}, "guest_to_neighbours_A": {"Mo": [2.76, 2.77, 2.77, 2.78, 2.8, 2.81, 3.11, 3.12, 3.13, 3.18], "Ti": [2.81, 2.96, 3.02]}, "guest_Voronoi_volume_A3": 16.8, "largest_move_of_the_host_A": 0.15, "segregation_energy_eV": 0.06}}, {"form": "in place of Mo, 1.1 Å from the plane", "such_places_per_nm2": 0.95, "r²SCAN": {"site_without_the_guest": {"neighbours": "10 Mo at a mean 2.90 Å and 3 Ti at a mean 2.91 Å", "Voronoi_volume_A3": 16.2}, "guest_to_neighbours_A": {"Mo": [2.78, 2.78, 2.79, 2.8, 2.8, 2.81, 3.13, 3.13, 3.17, 3.18], "Ti": [2.84, 2.86, 3.25, 3.5]}, "guest_Voronoi_volume_A3": 17.1, "largest_move_of_the_host_A": 0.28, "segregation_energy_eV": 0.09}}, {"form": "in place of Mo, 1.2 Å from the plane", "such_places_per_nm2": 0.95, "r²SCAN": {"site_without_the_guest": {"neighbours": "10 Mo at a mean 2.89 Å and 3 Ti at a mean 2.87 Å", "Voronoi_volume_A3": 15.7}, "guest_to_neighbours_A": {"Mo": [2.75, 2.76, 2.77, 2.78, 2.79, 2.82, 3.1, 3.1, 3.11, 3.18], "Ti": [2.77, 2.97, 3.01]}, "guest_Voronoi_volume_A3": 16.6, "largest_move_of_the_host_A": 0.24, "segregation_energy_eV": 0.1}}, {"form": "in place of Mo, 1.2 Å from the plane", "such_places_per_nm2": 0.95, "r²SCAN": {"site_without_the_guest": {"neighbours": "10 Mo at a mean 2.89 Å and 3 Ti at a mean 2.89 Å", "Voronoi_volume_A3": 15.9}, "guest_to_neighbours_A": {"Mo": [2.76, 2.77, 2.77, 2.78, 2.8, 2.8, 3.1, 3.12, 3.13, 3.17], "Ti": [2.83, 2.95, 3.02]}, "guest_Voronoi_volume_A3": 16.8, "largest_move_of_the_host_A": 0.17, "segregation_energy_eV": 0.12}}, {"form": "in place of Mo, 3.4 Å from the plane (the tightest site)", "such_places_per_nm2": 0.95, "r²SCAN": {"site_without_the_guest": {"neighbours": "14 Mo at a mean 2.90 Å", "Voronoi_volume_A3": 15.5}, "guest_to_neighbours_A": {"Mo": [2.75, 2.76, 2.77, 2.78, 2.78, 2.78, 2.79, 2.79, 3.08, 3.1, 3.11, 3.11, 3.12, 3.14]}, "guest_Voronoi_volume_A3": 16.1, "largest_move_of_the_host_A": 0.14, "segregation_energy_eV": 0.35}}], "lowest_form": {"segregation_energy_eV": {"r²SCAN": 0.05, "PBEsol": 0.05, "RPBE": 0.05}, "agreement": "In r²SCAN, PBEsol and RPBE the value is within 0.05 eV of zero."}, "cohesion": {"method": "The cell is parted between its two materials by 13 Å of vacuum, with a dipole correction, and relaxed. The change in the work of separation is the guest's energy on the faces less that in its lowest form at the interface (Rice and Wang's measure), so a positive one strengthens it and a negative one embrittles it. This is ideal brittle parting, with no plasticity, and it matters only as far as the guest gathers there. r²SCAN relaxed 8 of the potential's forms on the faces. The two materials stay joined at the cell's second interface.", "lab_check": "This sort missed its lab check, of the sign of a guest's effect on adhesion. With the guest in the lowest form that counted on either face, r²SCAN (in some cases r²SCAN+rVV10) had the right sign in 12 of 13 cases where it lowers a measured adhesion, and in 6 of 11 where it raises one (3 of 11 before we found values on oxides' faces unsound, and stopped counting them). With the guest kept on the wire's face those were 9 of 13 and 9 of 11. Most of the measurements are loose, and a bare face can be far more reactive than a real one.", "doubts": ["Some of these results are doubtful; see the notes after them."], "with_the_guest_on_the_face_of_the_wire": {"form": "in place of Mo, 0.4 Å beyond the outermost plane of the face of Mo", "r²SCAN": {"site_without_the_guest": {"neighbours": "10 Mo at a mean 2.87 Å"}, "guest_off_that_site_A": 0.43, "guest_to_neighbours_A": {"Mo": [2.88, 2.89, 2.89, 2.9, 3.02, 3.02, 3.15, 3.15, 3.36, 3.37]}, "largest_move_of_the_host_A": 0.14, "guest_Bader_charge_e": 1.42, "change_in_work_function_eV": -0.02, "segregation_energy_eV": -1.25}, "change_in_work_of_separation_eV_per_guest": {"r²SCAN": -1.29, "PBEsol": -1.35, "RPBE": -1.22}, "at_this_coverage": {"r²SCAN": {"J_m2": -0.2, "percent_of_the_clean_work": -4.1}}, "agreement": "The methods agree on the sign. In r²SCAN, PBEsol and RPBE it lowers the work of separation of the interface. They span 0.13 eV, or 10% of the largest."}, "with_the_guest_on_the_face_of_the_other_material": {"form": "added, 2.0 Å beyond the outermost plane of the face of Ti", "r²SCAN": {"guest_to_neighbours_A": {"Ti": [2.54]}, "largest_move_of_the_host_A": 0.48, "change_in_work_function_eV": -0.38, "segregation_energy_eV": -1.15}, "change_in_work_of_separation_eV_per_guest": {"r²SCAN": -1.2, "PBEsol": -1.34, "RPBE": -1.14}, "at_this_coverage": {"r²SCAN": {"J_m2": -0.18, "percent_of_the_clean_work": -3.8}}, "agreement": "The methods agree on the sign. In r²SCAN, PBEsol and RPBE it lowers the work of this parting, which isn't the easiest. They span 0.20 eV, or 15% of the largest."}, "notes_on_the_results": {"doubts": ["In r²SCAN and RPBE, on the faces, the cell without the guest is magnetic, which may be an artefact."]}}, "structure": {"about": "The lowest form at the interface, relaxed in r²SCAN, in Å, from the guest outwards. The interface is normal to z.", "cell": [[0.0, 7.718, 0.0], [-13.643, 0.0, 0.0], [-0.46, 0.285, 22.588]], "atoms": "Mg 0.00 0.00 0.00; Mo -2.78 -0.02 -0.06; Mo -0.94 2.62 -0.04; Mo 0.95 -2.62 -0.03; Mo -0.92 -1.30 -2.30; Mo 2.81 0.09 -0.05; Mo 0.92 1.35 -2.30; Ti 1.57 -0.20 2.36; Ti -1.66 0.82 2.21; Mo 1.79 -1.22 -2.25; Mo -1.79 1.28 -2.23; Mo -1.81 -2.58 -0.06; Ti -0.59 -2.11 2.28; Mo 1.82 2.62 -0.03; Ti 0.46 2.71 2.35; Ti -3.50 -1.46 2.22; Mo 3.65 -2.46 -0.07; Mo -3.62 2.56 -0.02; Mo -3.64 -1.27 -2.24; Mo 0.01 -3.83 -2.29; Mo -0.01 0.04 -4.48; Ti 3.44 1.84 2.22; Mo 3.64 1.36 -2.25; Ti -0.24 -0.40 4.47; Ti 2.45 -3.05 2.27; Ti -2.58 3.54 2.24; Ti 4.41 -0.91 2.23; Ti -4.49 1.21 2.23; Mo 2.73 -3.79 -2.27; Ti 1.81 1.68 4.58; Mo -2.73 -3.85 -2.24; Mo -4.55 -2.58 -0.01; Mo 4.55 -1.23 -2.25; Mo 0.92 -2.54 -4.48; Mo -4.55 1.32 -2.24; Mo 2.74 0.03 -4.47; Mo -2.74 0.04 -4.48; Mo -0.92 2.61 -4.48; Ti -1.22 2.35 4.55; Mo 4.56 2.72 -0.05; Mo 5.45 0.11 -0.03; Mo -5.46 0.04 -0.02; Mo -1.83 -2.53 -4.48; Mo 1.83 2.61 -4.48; Ti 2.84 -1.21 4.57; Ti -3.10 0.08 4.56; Ti 0.78 -3.18 4.56; Ti -2.15 -2.64 4.57; Mo 3.64 -2.53 -4.46; Mo -3.63 2.60 -4.46; Ti 4.74 0.95 4.52; Ti -4.06 2.79 4.55; Ti 5.35 -3.59 2.22; Mo 6.37 -2.47 -0.02; Ti 6.30 1.47 2.23; Mo -6.36 -1.24 -2.22; Ti -6.37 -1.19 2.23; Mo -4.55 -2.54 -4.47; Mo 0.91 1.32 -6.69; Mo -0.91 -1.26 -6.70; Mo 6.37 1.34 -2.23; Mo -6.37 2.63 -0.01; Mo 4.56 2.61 -4.46; Ti 3.78 3.72 4.53; Ti 1.40 -0.11 6.88; Mo -5.45 -3.82 -2.22; Mo 5.47 -3.80 -2.24; Ti -5.44 3.87 2.23; Mo 1.82 -1.25 -6.69; Mo -5.45 0.04 -4.47; Mo 5.47 0.04 -4.46; Mo -1.82 1.31 -6.71; Ti -1.52 0.65 6.89; Ti -5.00 -2.22 4.54; Ti -0.57 -2.11 6.90; Ti 0.39 2.78 6.89; Ti -5.99 0.48 4.56; Ti 5.75 -1.80 4.53; Mo 0.00 -3.83 -6.69; Mo -3.64 -1.26 -6.71; Mo 3.65 1.32 -6.69; Ti -3.50 -1.58 6.88; Ti 2.45 -2.97 6.90; Ti 3.47 2.00 6.88; Ti -2.52 3.40 6.90; Mo 2.74 -3.82 -6.70; Mo 6.38 -2.53 -4.47; Mo -6.36 2.61 -4.47; Mo 4.57 -1.25 -6.69; Mo -2.73 -3.83 -6.71; Ti 4.43 -0.73 6.87; Mo -4.55 1.32 -6.71; Ti -4.45 1.14 6.87; Ti 6.70 3.19 4.55; Mo 0.01 0.00 -8.91; Ti -0.23 -0.21 9.21; Mo 2.73 0.04 -8.88; Mo 0.93 -2.56 -8.90; Mo -6.36 -1.24 -6.71; Mo -0.90 2.58 -8.92; Mo 6.38 1.33 -6.70; Mo -2.72 0.02 -8.95; Ti 5.35 -3.46 6.86; Ti 1.77 1.75 9.10; Mo 1.83 2.59 -8.88; Ti 6.30 1.53 6.87; Mo -5.45 -3.82 -6.71; Ti -6.38 -1.18 6.88; Mo 5.47 -3.82 -6.70; Mo -1.82 -2.56 -8.93; Ti -5.42 3.85 6.87; Ti 2.81 -1.18 9.10; Ti -1.20 2.53 9.22; Ti 0.75 -3.04 9.19; Ti -3.10 0.17 9.19; Ti -2.15 -2.50 9.20; Mo 3.64 -2.52 -8.89; Mo -3.63 2.60 -8.95; Mo 4.55 2.63 -8.91; Mo -4.55 -2.54 -8.95; Ti 4.81 0.80 9.20; Ti -4.06 2.82 9.20; Mo 5.46 0.06 -8.92; Mo -5.45 0.04 -8.95; Ti 3.83 3.61 9.17; Ti -5.01 -2.24 9.19; Ti -5.96 0.42 9.19; Ti 5.77 -1.93 9.20; Mo 0.91 1.26 -11.10; Mo -0.89 -1.35 -11.12; Mo 6.37 -2.52 -8.93; Mo -6.36 2.62 -8.95; Mo 1.82 -1.28 -11.13; Mo -1.80 1.23 -11.14; Mo 0.00 -3.91 -11.09; Mo 3.64 1.34 -11.13; Mo -3.62 -1.28 -11.16; Ti -6.92 3.10 9.19; Mo 4.55 -1.20 -11.11; Mo 2.73 -3.83 -11.14; Mo -2.71 -3.89 -11.15; Mo -4.54 1.32 -11.16; Mo -6.37 -1.19 -11.15; Mo 6.36 1.40 -11.14; Mo 5.47 -3.75 -11.11; Mo -5.45 -3.79 -11.16"}, "notes_on_the_results": {"doubts": ["A form at the interface that relaxed about 0.4 eV lower isn't counted, since in it the materials mixed."]}, "run_times": ["relaxations with the learned potential PET-MAD, which propose the guest's sites, 3 runs (128 to 146 atoms): 97 to 196 s each on 16 vCPUs (AMD EPYC).", "r²SCAN relaxation, 15 runs (128 to 147 atoms): 177 to 2,488 s each on 8 vCPUs (AMD EPYC, Intel Xeon).", "r²SCAN single point, with a search for lower electronic states, in the DFT code, 2 runs (128 to 146 atoms): 340 to 930 s each on 16 vCPUs (AMD EPYC).", "r²SCAN single point, with a search for lower electronic states, in the DFT code, 11 runs (128 to 147 atoms): 39 to 285 s each on one H100.", "PBEsol stresses of the perfect crystal, for its lattice, in the DFT code (1 atoms): 5 s on 16 vCPUs (AMD EPYC).", "PBEsol single point, with a search for lower electronic states, in the DFT code (128 atoms): 268 s on 16 vCPUs (Intel Xeon 6975P-C).", "PBEsol single point, with a search for lower electronic states, in the DFT code, 2 runs (128 to 146 atoms): 19 to 21 s each on one H200.", "RPBE stresses of the perfect crystal, for its lattice, in the DFT code (1 atoms): 4 s on 16 vCPUs (AMD EPYC).", "RPBE single point, with a search for lower electronic states, in the DFT code (128 atoms): 221 s on 16 vCPUs (Intel Xeon 6975P-C).", "RPBE single point, with a search for lower electronic states, in the DFT code, 5 runs (128 to 147 atoms): 17 to 28 s each on one H100.", "PBEsol single point, with a search for lower electronic states, in the DFT code, 4 runs (146 to 147 atoms): 22 to 90 s each on one H100.", "RPBE single point, with a search for lower electronic states, in the DFT code (146 atoms): 21 s on one H200.", "r²SCAN relaxation (146 atoms): 26 s on one H200.", "r²SCAN relaxation, 12 runs (146 to 147 atoms): 31 to 67 s each on one H100.", "r²SCAN single point, with a search for lower electronic states, in the DFT code (146 atoms): 49 s on one H200."]}